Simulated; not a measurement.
{"formula": "InTa2F11", "space_group": "Ibam", "property": "phonon spectrum", "method": {"name": "harmonic phonons by finite displacements in r²SCAN", "program": "Our DFT code for the forces and phonopy 4.13 for the interpolation, with our own scripts for the force constants and sums", "known_error": "In our tests of r²SCAN, 11 of 136 crystals with a measured structure had an imaginary mode, and in 7 crystals whose lowest mode was at 20i to 73i cm⁻¹, VASP's lay within 9 cm⁻¹ of it."}, "notes": ["The force constants are from frozen waves at 5 distinct wavevectors, on a superlattice that is at least 15 Å across.", "The LO–TO splitting is from Born charges and ε∞ found by perturbation theory in our DFT code with r²SCAN.", "The zone's boundary is listed only where a wave doubles the cell.", "The dispersion's lines are in the reciprocal axes of the conventional cell, and run from Γ up to the wave that doubles the primitive cell. A point with * is interpolated, which is least sure for the lowest branches, and can make a real mode imaginary. At ζ = 0 the longitudinal modes have their shift for that direction.", "A negative frequency is an imaginary one.", "Wavevectors q are in the reciprocal axes of the conventional cell.", "The values leave out spin–orbit coupling.", "The remaining notes are on the crystal's structure and ground state.", "The gap of a halide in r²SCAN is typically 25 to 35% too narrow, by our tests.", "With spin–orbit coupling a gap in r²SCAN is usually too narrow, so it needn't be nearer the real one than the gap without."], "caution": "Some of these results are doubtful; see the notes after them.", "values": {"has_imaginary_modes": true, "most_imaginary_frequency_cm-1": -38, "most_imaginary_at": "Γ", "highest_frequency_cm-1": 700, "optical_frequencies_at_gamma_cm-1": [-38, -15, -11, 30, 33, 34, 37, 41, 42, 44, 47, 48, 49, 52, 56, 57, 58, 72, 78, 87, 93, 105, 111, 120, 142, 148, 168, 181, 192, 197, 197, 200, 201, 202, 206, 221, 222, 230, 246, 246, 248, 248, 253, 267, 268, 275, 283, 290, 296, 300, 303, 307, 313, 338, 338, 348, 349, 394, 401, 446, 464, 494, 519, 531, 544, 557, 561, 564, 565, 570, 582, 584, 589, 590, 593, 598, 607, 679, 682, 691, 700], "frequencies_at_zone_boundary_cm-1": {"q = (0, 0, 1)": [-36, -21, 18, 20, 25, 26, 32, 37, 37, 40, 44, 44, 44, 44, 47, 50, 56, 60, 62, 78, 82, 85, 97, 97, 105, 111, 118, 142, 149, 167, 179, 194, 196, 197, 201, 202, 204, 204, 222, 222, 230, 244, 248, 249, 253, 256, 263, 267, 277, 291, 291, 292, 302, 305, 307, 313, 337, 337, 348, 349, 394, 401, 445, 465, 494, 517, 536, 551, 554, 559, 561, 562, 562, 573, 587, 589, 594, 594, 644, 676, 677, 682, 692, 699], "q = (1/2, 0, 1/2)": [-31, -31, 22, 22, 27, 27, 37, 37, 40, 40, 47, 47, 49, 49, 53, 53, 59, 59, 73, 73, 85, 85, 89, 89, 119, 119, 148, 148, 149, 149, 156, 156, 192, 192, 200, 200, 206, 206, 210, 210, 246, 246, 247, 247, 253, 253, 272, 272, 278, 278, 300, 300, 310, 310, 321, 321, 332, 332, 348, 348, 400, 400, 452, 452, 517, 517, 542, 542, 559, 559, 565, 565, 575, 575, 589, 589, 592, 592, 638, 638, 686, 686, 693, 693], "q = (1/2, 1/2, 0)": [-22, -7, 11, 12, 20, 26, 30, 32, 35, 42, 43, 46, 49, 49, 50, 50, 59, 59, 68, 69, 80, 82, 82, 90, 119, 121, 148, 150, 155, 155, 167, 168, 177, 178, 200, 201, 205, 205, 209, 210, 245, 247, 249, 250, 252, 256, 270, 273, 275, 282, 302, 305, 309, 310, 320, 323, 331, 332, 347, 348, 400, 400, 452, 452, 518, 520, 538, 542, 556, 558, 565, 567, 573, 580, 581, 592, 595, 597, 636, 638, 685, 686, 693, 694], "q = (0, 1/2, 1/2)": [-20, -20, 20, 20, 27, 27, 30, 30, 31, 31, 46, 46, 49, 49, 51, 51, 56, 56, 62, 62, 87, 87, 97, 97, 103, 103, 126, 126, 174, 174, 188, 188, 196, 196, 202, 202, 207, 207, 213, 213, 240, 240, 247, 247, 249, 249, 276, 276, 281, 281, 295, 295, 298, 298, 314, 314, 339, 339, 344, 344, 399, 399, 457, 457, 501, 501, 547, 547, 560, 560, 565, 565, 568, 568, 590, 590, 591, 591, 649, 649, 679, 679, 696, 696]}, "dispersion_cm-1": {"(ζ, 0, 0)": {"ζ = 0": [-38, -15, -11, 0, 0, 0, 30, 33, 34, 37, 41, 42, 45, 47, 49, 52, 54, 56, 57, 58, 78, 84, 87, 93, 105, 111, 120, 142, 148, 168, 186, 192, 197, 197, 201, 202, 206, 221, 222, 230, 238, 246, 246, 248, 248, 253, 267, 268, 283, 283, 296, 300, 303, 304, 307, 313, 337, 338, 348, 349, 394, 401, 446, 464, 494, 531, 544, 544, 557, 561, 564, 565, 582, 584, 589, 590, 593, 598, 607, 631, 679, 687, 691, 700], "ζ = 1/2*": [-33, -29, 16, 18, 28, 34, 35, 37, 41, 41, 47, 49, 50, 50, 52, 54, 56, 59, 71, 73, 83, 86, 88, 91, 117, 123, 147, 148, 148, 149, 155, 156, 192, 193, 200, 201, 206, 207, 209, 210, 244, 245, 246, 248, 252, 259, 272, 273, 277, 281, 299, 303, 310, 311, 319, 322, 332, 332, 348, 349, 400, 400, 452, 452, 516, 518, 541, 546, 556, 560, 562, 569, 573, 576, 584, 591, 592, 597, 634, 638, 685, 686, 693, 693], "ζ = 1": [-36, -21, 18, 20, 25, 26, 32, 37, 37, 40, 44, 44, 44, 44, 47, 50, 56, 60, 62, 78, 82, 85, 97, 97, 105, 111, 118, 142, 149, 167, 179, 194, 196, 197, 201, 202, 204, 204, 222, 222, 230, 244, 248, 249, 253, 256, 263, 267, 277, 291, 291, 292, 302, 305, 307, 313, 337, 337, 348, 349, 394, 401, 445, 465, 494, 517, 536, 551, 554, 559, 561, 562, 562, 573, 587, 589, 594, 594, 644, 676, 677, 682, 692, 699]}, "(0, ζ, 0)": {"ζ = 0": [-38, -15, -11, 0, 0, 0, 30, 33, 34, 37, 41, 42, 44, 47, 48, 49, 52, 56, 57, 61, 72, 87, 93, 96, 105, 111, 129, 142, 168, 181, 183, 192, 197, 197, 200, 201, 202, 206, 222, 229, 230, 246, 246, 248, 248, 253, 268, 275, 278, 283, 290, 296, 300, 303, 307, 313, 337, 338, 348, 349, 394, 401, 450, 464, 494, 519, 531, 557, 561, 564, 565, 567, 570, 582, 589, 590, 593, 598, 607, 658, 679, 682, 691, 700], "ζ = 1/2*": [-21, -21, 16, 16, 26, 27, 29, 30, 30, 40, 40, 44, 48, 51, 53, 55, 55, 58, 59, 59, 85, 90, 97, 98, 102, 104, 125, 127, 171, 177, 186, 192, 195, 197, 201, 203, 207, 207, 212, 216, 239, 242, 245, 247, 248, 249, 274, 278, 281, 281, 293, 297, 297, 297, 313, 314, 339, 339, 344, 344, 399, 399, 457, 458, 500, 501, 545, 555, 556, 557, 564, 567, 568, 569, 589, 589, 592, 597, 645, 651, 678, 680, 696, 696], "ζ = 1": [-36, -21, 18, 20, 25, 26, 32, 37, 37, 40, 44, 44, 44, 44, 47, 50, 56, 60, 62, 78, 82, 85, 97, 97, 105, 111, 118, 142, 149, 167, 179, 194, 196, 197, 201, 202, 204, 204, 222, 222, 230, 244, 248, 249, 253, 256, 263, 267, 277, 291, 291, 292, 302, 305, 307, 313, 337, 337, 348, 349, 394, 401, 445, 465, 494, 517, 536, 551, 554, 559, 561, 562, 562, 573, 587, 589, 594, 594, 644, 676, 677, 682, 692, 699]}, "(0, 0, ζ)": {"ζ = 0": [-37, -15, -11, 0, 0, 0, 30, 33, 35, 37, 41, 42, 44, 48, 49, 52, 56, 57, 58, 72, 78, 87, 93, 94, 105, 111, 120, 142, 148, 168, 181, 192, 197, 197, 200, 202, 204, 206, 221, 222, 230, 246, 246, 248, 248, 253, 267, 268, 275, 287, 290, 296, 302, 303, 307, 313, 337, 338, 348, 349, 394, 401, 446, 464, 494, 519, 531, 544, 561, 561, 564, 565, 570, 582, 584, 589, 590, 593, 607, 676, 679, 682, 691, 700], "ζ = 1/2*": [-36, -21, 9, 14, 20, 24, 28, 31, 37, 37, 43, 44, 44, 46, 50, 50, 57, 59, 60, 78, 78, 89, 93, 95, 105, 111, 119, 142, 149, 168, 180, 193, 197, 197, 200, 202, 204, 205, 222, 222, 230, 244, 248, 248, 253, 253, 266, 267, 276, 289, 290, 294, 302, 304, 307, 313, 337, 338, 348, 349, 394, 401, 446, 464, 494, 518, 533, 545, 561, 561, 562, 563, 568, 571, 586, 590, 592, 594, 628, 675, 679, 682, 691, 699], "ζ = 1": [-36, -21, 18, 20, 25, 26, 32, 37, 37, 40, 44, 44, 44, 44, 47, 50, 56, 60, 62, 78, 82, 85, 97, 97, 105, 111, 118, 142, 149, 167, 179, 194, 196, 197, 201, 202, 204, 204, 222, 222, 230, 244, 248, 249, 253, 256, 263, 267, 277, 291, 291, 292, 302, 305, 307, 313, 337, 337, 348, 349, 394, 401, 445, 465, 494, 517, 536, 551, 554, 559, 561, 562, 562, 573, 587, 589, 594, 594, 644, 676, 677, 682, 692, 699]}}, "density_of_states": {"bin_width_cm-1": 40, "percent_of_modes": [9, 14, 6, 4, 7, 6, 10, 8, 5, 1, 1, 2, 2, 5, 10, 1, 2, 4], "percent_imaginary": 2.5}, "mean_frequency_cm-1": null, "zero_point_energy_meV_per_atom": null, "vibrational_entropy_J_per_K_mol_atoms": null, "isochoric_heat_capacity_J_per_K_mol_atoms": null}, "structure": {"cell": {"a": 7.865, "b": 10.095, "c": 12.845}, "sites": [["In", "4a", 0, 0, 0.25], ["Ta", "8j", 0.1136, 0.3141, 0], ["F", "4d", 0.5, 0, 0], ["F", "8j", 0.1344, 0.7103, 0], ["F", "16k", 0.0989, 0.1807, 0.1034], ["F", "16k", 0.2366, 0.4034, 0.1051]], "relaxed_in": "r²SCAN", "starting_structure": "a calculated one from the Alexandria database"}, "ground_state": {"method": "r²SCAN", "program": "our DFT code", "energy_above_hull_meV_per_atom": 45, "magnetic_order": "none"}, "notes_on_the_results": {"notes": ["There are imaginary modes at 5 of the 5 wavevectors that were calculated. The lowest calculated mode is 38i cm⁻¹ at Γ. It has 100% of its kinetic energy on F. F moves furthest. So the crystal would distort at 0 K, unless zero-point motion prevents it. Heat can make such a structure stable, which harmonic phonons can't show.", "The optical frequencies at Γ are without the shift of the longitudinal modes, which takes none above the highest.", "The sums over the modes don't count as values, since they need every mode to be real. With every imaginary mode, which is 2.5% of all, taken as a real one of the same size, the sums over the zone give a mean frequency of 278 cm⁻¹, a zero-point energy of 51.7 meV per atom, and at 298 K an entropy of 30.7 and a heat capacity of 20.6 J/(K·mol of atoms). The lowest gap in the spectrum runs from 350 to 394 cm⁻¹."]}, "run_times": {"this_property": ["Our DFT code, r²SCAN single point, 107 runs: from 12 s (28 atoms, 4×4×4 k-mesh) to 81 s (56 atoms, 32 k-points) on 16 vCPUs (AMD EPYC), summing to 81 min.", "Our DFT code, r²SCAN DFPT permittivity and Born charges with their ground state (28 atoms, 3×3×3 k-mesh, further k-points of its own for the field's response): 24 s on 16 vCPUs (AMD EPYC).", "phonopy, phonon spectrum and thermal properties from given force constants (28 atoms): 16 s on 4 vCPUs (Intel Xeon).", "phonopy, phonon density of states from given force constants (28 atoms): 5 s on 4 vCPUs (Intel Xeon).", "phonopy, phonon dispersion from given force constants (28 atoms): 2 s on 4 vCPUs (Intel Xeon).", "Together these used 22 vCPU-hours."]}}